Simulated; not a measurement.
{"formula": "Sr3W2O9", "space_group": "C2/c", "property": "dielectric response", "method": {"name": "r²SCAN perturbation theory, at 0 K", "program": "dft", "known_error": "In our tests against measurements, in r²SCAN, electronic permittivities under 5, in transition metals' compounds, were typically 10% off (4 crystals), and static ones over 40 were from 6 to 130% too high, the largest worst (8, mostly measured at room temperature)."}, "notes": ["The indices and the reflectance, at normal incidence, hold well below the gap and above the vibrations, and the polarisability is by Clausius and Mossotti's relation. A single permittivity is a mean over directions, and the single index and the reflectance follow from the mean electronic permittivity. The principal indices are listed lowest first, and the birefringence is their spread.", "Tensors have x along a and y in the plane of a and b, and a Born tensor is that of the atom at its site's listed position, with a row for each direction of the field. An element's sites are numbered in the structure's order.", "The listed frequencies are harmonic, at Γ and transverse, with each degenerate set given once. Stability away from Γ wasn't calculated.", "The values leave out spin–orbit coupling.", "The remaining notes are on the crystal's structure and ground state.", "The measured crystal that matches it was made under high pressure, and may be only metastable at normal pressure.", "In a wide-gap oxide of Ti, V, Nb, Ta, Mo or W, the gap in r²SCAN is typically 0 to 15% below the measured edge of absorption, by our tests."], "structure": {"cell": {"a": 9.666, "b": 5.586, "c": 13.779, "beta": 103.15}, "sites": [["Sr", "4e", 0, 0.2403, 0.25], ["Sr", "8f", 0.1035, 0.2518, 0.5629], ["W", "8f", 0.1988, 0.2594, 0.844], ["O", "4e", 0, 0.7462, 0.25], ["O", "8f", 0.1163, 0.2059, 0.0906], ["O", "8f", 0.1203, 0.4832, 0.9125], ["O", "8f", 0.1579, 0.0071, 0.406], ["O", "8f", 0.2443, 0.4284, 0.2616]], "relaxed_in": "r²SCAN", "starting_structure": "a measured one from the Crystallography Open Database"}, "values": {"static_permittivity": 46.0, "electronic_permittivity": 4.3, "ionic_permittivity": 41.7, "refractive_index": 2.07, "principal_refractive_indices": [2.006, 2.089, 2.126], "birefringence": 0.12, "reflectance_below_the_gap": 0.122, "electronic_polarisability_Å3_per_formula_unit": 22.7, "static_permittivity_tensor": [[69.4, 0, -6.8], [0, 47.7, 0], [-6.8, 0, 21.0]], "electronic_permittivity_tensor": [[4.52, 0, 0.02], [0, 4.37, 0], [0.02, 0, 4.02]], "born_charges_e": [{"site": "Sr1", "mean": 2.48, "tensor": [[3.0, 0, 0.02], [0, 2.82, 0], [-0.05, 0, 1.63]]}, {"site": "Sr2", "mean": 2.86, "tensor": [[2.72, -0.07, 0.01], [0.07, 2.74, 0.02], [0.04, -0.14, 3.12]]}, {"site": "W", "mean": 6.68, "tensor": [[7.37, 0.1, 0.06], [-0.15, 6.91, 0.41], [0.06, 0.11, 5.76]]}, {"site": "O1", "mean": -2.76, "tensor": [[-4.26, 0, -1.98], [0, -1.55, 0], [-1.47, 0, -2.46]]}, {"site": "O2", "mean": -2.25, "tensor": [[-3.17, -0.34, -0.74], [-0.29, -1.59, -0.09], [-1.05, -0.18, -2.0]]}, {"site": "O3", "mean": -2.33, "tensor": [[-2.28, 0.76, 0.48], [0.82, -2.55, -0.62], [0.76, -0.88, -2.14]]}, {"site": "O4", "mean": -2.13, "tensor": [[-1.66, 0.52, 0.2], [0.55, -2.91, -0.71], [0.26, -0.97, -1.83]]}, {"site": "O5", "mean": -2.7, "tensor": [[-2.36, 1.04, 0.99], [1.04, -3.24, -1.55], [0.7, -1.09, -2.49]]}], "infrared_active_frequencies_cm-1": [55, 81, 83, 95, 112, 126, 126, 130, 142, 143, 148, 156, 167, 168, 176, 183, 217, 229, 281, 287, 306, 308, 319, 324, 388, 393, 425, 429, 458, 459, 575, 587, 642, 714, 716, 739, 741, 883, 888], "permittivity_that_each_adds": [11.0, 2.16, 0.62, 4.85, 0.94, 0.06, 2.9, 1.95, 1.32, 4.17, 2.36, 0.0, 2.08, 0.77, 0.16, 2.33, 0.58, 0.0, 0.54, 0.15, 0.17, 0.31, 0.12, 0.8, 0.0, 0.02, 0.0, 0.01, 0.01, 0.0, 0.2, 0.18, 0.46, 0.23, 0.06, 0.18, 0.04, 0.0, 0.01], "other_optical_frequencies_cm-1": [31, 50, 84, 93, 101, 107, 113, 120, 128, 128, 143, 144, 148, 152, 156, 162, 168, 185, 191, 197, 218, 264, 275, 293, 295, 308, 377, 378, 408, 435, 438, 454, 454, 575, 585, 702, 706, 726, 728, 770, 877, 895], "highest_polar_longitudinal_frequency_cm-1": 897}, "ground_state": {"method": "r²SCAN", "program": "dft", "energy_above_hull_meV_per_atom": 17, "magnetic_order": "none"}, "notes_on_the_results": {"notes": ["Of the 41.7 that the ions add to the mean permittivity, 11.0 comes from the vibration at 55 cm⁻¹ (kinetic energy 73% O and 18% Sr), 4.85 from that at 95 cm⁻¹ (55% O and 39% Sr) and 4.16 from that at 143 cm⁻¹ (43% Sr, 35% O and 22% W). The polar vibrations' mean frequency, weighted by what each adds and taken over inverse squares, is 86 cm⁻¹.", "The lowest optical vibration's kinetic energy is 53% O, 31% W and 16% Sr, and the highest one's 99% O.", "The structure's symmetry forbids piezoelectricity."]}, "run_times": {"this_property": ["r²SCAN DFPT Γ-point phonons, permittivity and Born charges with their ground state (28 atoms, 30 k-points, 72-point k-mesh for the field's response in a reduced basis): 11 min on 16 vCPUs (AMD EPYC)."]}}